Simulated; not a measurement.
{"formula": "Rb2WCl2F4", "space_group": "C2/m", "property": "magnetic ordering temperature, exchange couplings and magnons", "method": {"name": "r²SCAN+U (U = 3 eV on W) fit to collinear orders' energies, with a classical Monte Carlo", "program": "The DFT code and UppASD 6.0.2", "known_error": "On oxides and fluorides with a U it was mostly too low, and came within a quarter of the measured ordering temperature for 7 of 9 in our first test but only 1 of 11 in a second, where it gave 0.1 to 2 times the measured one, and it was far too high for a ferromagnetic iodide."}, "notes": ["These values belong to the calculated collinear order, which may well not be the real one, and another order would have others.", "The couplings are from the energies of collinear orders, with the relaxed crystal held. 18 runs were made, in cells of up to 36 atoms. The k-meshes have 12 to 36 points.", "The magnons are from linear spin-wave theory without anisotropy.", "The Curie–Weiss temperature is much rougher than an ordering temperature, and can have the wrong sign where couplings compete.", "A coupling's neighbours are the number of such pairs that an atom of its first site has, on average.", "With the same couplings, quantum spins S would have mean-field and Curie–Weiss temperatures (S + 1)/S times as large as these classical ones.", "With a U the couplings and magnons may still be too strong. Classical spins order too low, which can hide that in the temperature.", "The values leave out spin–orbit coupling.", "The remaining notes are on the crystal's structure and ground state.", "The gap in r²SCAN+U may be too narrow, but a U on Mo or W can also open a gap in a crystal that is really a metal.", "The magnetic orders were compared without spin–orbit coupling, which is strong on W, and can change which is lowest.", "r²SCAN+U can choose the wrong magnetic order, or give one to a crystal that really has none."], "caution": "The crystal's structure or ground state is in some doubt; see the notes after the results.", "values": {"neel_temperature_K": 1.3, "mean_field_temperature_K": 1.9, "curie_weiss_temperature_K": -1.3, "model_keeps_the_order": true, "magnon_bandwidth_meV": 0.63, "fastest_magnon_speed_km_per_s": 0.39, "slowest_magnon_speed_km_per_s": 0.16, "mean_spins_with_what_they_induce_μB": {"W": 2.0}, "chief_couplings": [{"pair": "W–W", "distance_Å": 5.17, "neighbours": 2, "spins": "parallel", "J_meV": 0.05}, {"pair": "W–W", "distance_Å": 6.24, "neighbours": 2, "spins": "parallel", "J_meV": -0.01}, {"pair": "W–W", "distance_Å": 6.84, "neighbours": 4, "spins": "opposed", "J_meV": -0.11}, {"pair": "W–W", "distance_Å": 8.11, "neighbours": 4, "spins": "parallel", "J_meV": 0.0}, {"pair": "W–W", "distance_Å": 8.36, "neighbours": 4, "spins": "opposed", "J_meV": 0.0}, {"pair": "W–W", "distance_Å": 8.78, "neighbours": 4, "spins": "opposed", "J_meV": 0.0}]}, "structure": {"cell": {"a": 12.167, "b": 6.243, "c": 5.169, "beta": 93.28}, "sites": [["Rb", "4i", 0.3598, 0, 0.3432], ["W", "2a", 0, 0, 0], ["Cl", "4i", 0.1826, 0, 0.823], ["F", "8j", 0.0496, 0.2266, 0.2397]], "relaxed_in": "r²SCAN+U (U = 3 eV on W)", "starting_structure": "a calculated one from the Alexandria database"}, "ground_state": {"method": "r²SCAN+U", "program": "dft", "energy_above_hull_meV_per_atom": 0, "magnetic_order": "antiferromagnetic", "kind_of_order_is_decided_in_this_method": false}, "notes_on_the_results": {"notes": ["They are fitted to E = −Σ J e·e over pairs of unit vectors, so a positive J favours parallel spins. There are 6 couplings, out to 8.8 Å, which take in those of longer bonds. The fit misses the energies by 0.00 meV per spin, where those energies span 0.53 meV per spin.", "All of one atom's couplings add up to: W +0.50 meV. In such a sum each counts as positive where it favours this order. In the model, parallel spins lie 0.42 meV per spin above this order, with the structure held.", "In the model this order is stable against every small turn, so no spiral, canting or other order lies lower.", "The remaining notes are on the crystal's structure and ground state.", "The magnetic order is undecided, since the lowest states are too close to rank with confidence.", "The gap depends on the order: in r²SCAN+U and on the same k-points, another state, with a net moment of 2.0 μB per formula unit, has a gap that is 0.12 eV narrower."]}, "run_times": {"this_property": ["r²SCAN+U single point, 6 runs (18 atoms, 24 k-points, spin-polarised): 8 to 11 s each on 4 vCPUs (AMD EPYC), summing to 56 s.", "r²SCAN+U single point, 12 runs (spin-polarised): from 5 s (18 atoms, 36 k-points) to 31 s (36 atoms, 18 k-points) on 16 vCPUs, summing to 2.2 min.", "UppASD, classical Heisenberg Monte Carlo temperature scan with the model's ground state and spin waves (2 spins and 20 couplings per cell, supercells of some thousands of spins): 18 s on 16 vCPUs (Intel Xeon).", "Together these used 44 vCPU-minutes."]}}